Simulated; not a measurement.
{"material": "amorphous SiO₂/largely crystalline HfO₂ with an oxide layer of 75% Tb and 25% Mg", "family": "dipole layers between amorphous silica and largely crystalline hafnia", "design": {"dopant": "Tb", "codopant": "Mg", "share": 25}, "added_cations_1e14_per_cm2": {"Mg": 1.81, "Tb": 5.44}, "method": "Learned potentials made this structure. NEP89 quenched the two films, and PET-MAD relaxed them, and then, with every mass set to 25 u, melted the middle of the stack at 5000 K, held it at 3200 K for 4.5 ps, cooled it to 1400 K in 9 ps and then to 100 K, and relaxed it. r²SCAN in our DFT code at 500 eV (PAW, Γ point, dipole correction) then relaxed it for up to 12 steps, towards 0.12 eV/Å. Atoms tagged 0 stayed where the potentials put them, and those tagged 2 moved as one body. The undoped stacks' and crystalline oxides' values were calculated beforehand in our DFT code, with the same PAW files. A threshold shift is the vacuum step of a blank, which is the same stack with a layer of HfO₂, less this stack's. The learned potential is poor for open 4f shells, so it melted Y in place of Tb, and only the DFT relaxation tells the two apart. There Tb is trivalent, with its 4f electrons held in the core, so their levels are left out of the gap.", "check_against_measurements": "This method missed its check: for six elements, differences between mean shifts were 0.32 V off, where 0.25 was allowed and predicting no change gives 0.44. That supports a large change's direction, and not its size. The other quantities are unchecked. No measured shift was compared for Tb.", "limits": "There is no silicon channel, gate metal or fixed charge, and the layer was put at the interface by hand. The potentials have no explicit long-range electrostatics. PET-MAD's energies favour large dipoles more than r²SCAN's do, so it probably exaggerates differences between layers. The slab's free faces can set its gap. The melt's height is fixed by an assumed volume for each oxide, which the added thickness mostly repeats.", "note": "This is one small glass. Its step scatters from glass to glass by 0.6 to 1.2 V, depending on the layer, so only the mean of many is a prediction. A state's shares are as our DFT code divides it among the atoms, and another division would give other shares.", "caution": "Some of these results are doubtful; see the notes after them.", "zero_of_the_shifts": "The blank only adds HfO₂ to HfO₂, which should shift nothing, yet its vacuum step lies 0.26 ± 0.05 V from that of the stack with no layer, for an unknown cause. So the zero of these shifts is unsure by about that much, and those from the blank were mostly more negative than the measured ones.", "threshold_shift_of_all_cells_V": {"mean": -0.389, "standard_error": 0.071, "cells": 128, "mean_from_the_stack_with_no_layer": -0.124}, "r2SCAN": {"vacuum_step_hafnia_less_silica_eV": -1.032, "slab_gap_eV": 4.276, "highest_filled_state_shares": {"O": 0.95, "Si": 0.04, "Hf": 0.0, "Mg": 0.01, "Tb": 0.0}, "lowest_empty_state_shares": {"O": 0.39, "Si": 0.0, "Hf": 0.6, "Mg": 0.0, "Tb": 0.0}, "threshold_shift_V": -0.022, "largest_force_left_eV_per_angstrom": 0.326, "dopants": {"Mg": {"effective_coordination_number": 3.55, "oxygen_bond_angstrom": 2.018, "share_of_its_oxygens_on_Si": 0.44, "share_of_its_oxygens_on_Hf": 0.56}, "Tb": {"effective_coordination_number": 5.09, "oxygen_bond_angstrom": 2.263, "share_of_its_oxygens_on_Si": 0.38, "share_of_its_oxygens_on_Hf": 0.62}}, "Si_O_Si_bridges": 43, "oxygens_on_one_Si": 10, "O_O_bonds": 0}, "structure_from_the_learned_potentials": {"cell_angstrom": [10.5, 10.5, 29.0], "elements": "O Si O O O Si Si Si Si O O Si O O Si O O Si O O O Si O O O O O Si Si Si O O O O O Si O Si O Si O O O Si Si O O O Si Si O O Si O Si O O O O O O Si O O Si O O O O O O Si Hf O O Hf O Hf O Hf O O Hf O Hf O O O O O Hf Hf Hf O O Hf O O O Hf O Hf O Hf O O O O Hf Hf Hf Hf O Hf O O O Hf O O O O O Hf O Hf O O O O Hf O O O O Hf O O O O O Hf O O O O Mg Tb Tb O O Tb Mg O O O O Tb O Tb Tb O O", "tags": "0001011010000111101011011110001101000101110000011001111010000110010101112222112111222211111122212211222211112211122221122121221111122111212222111111111111111111111", "positions_angstrom": [[9.705, 2.914, 5.265], [5.353, 4.503, 6.676], [2.316, 9.972, 5.79], [8.848, 3.912, 12.058], [0.91, 6.389, 7.605], [9.039, 7.496, 11.992], [6.477, 9.697, 10.829], [0.956, 6.766, 6.006], [1.287, 6.544, 11.623], [6.154, 0.969, 7.871], [7.594, 1.298, 5.703], [10.492, 2.656, 8.415], [0.578, 3.699, 7.32], [0.055, 7.247, 12.446], [4.991, 2.582, 11.081], [1.553, 7.147, 10.133], [2.126, 10.387, 10.456], [9.18, 1.547, 6.041], [5.088, 10.167, 10.177], [6.654, 5.392, 6.296], [9.562, 10.341, 16.11], [3.486, 7.369, 13.747], [1.204, 1.643, 8.793], [2.937, 6.912, 15.203], [7.762, 6.996, 12.9], [5.664, 0.002, 16.611], [6.352, 6.261, 9.936], [7.882, 5.614, 7.302], [3.874, 9.891, 6.326], [2.011, 6.292, 8.791], [0.774, 5.032, 11.504], [7.106, 8.723, 9.728], [5.508, 2.968, 6.159], [5.088, 6.942, 13.558], [10.183, 0.298, 5.692], [0.75, 9.684, 6.255], [4.953, 0.424, 5.623], [7.582, 7.231, 9.525], [9.308, 1.839, 7.64], [0.077, 1.803, 13.194], [10.052, 0.048, 10.066], [0.68, 2.587, 11.907], [0.666, 5.363, 5.183], [6.073, 1.426, 6.305], [3.725, 6.947, 6.488], [9.153, 5.271, 6.457], [5.13, 4.514, 8.297], [2.286, 4.787, 9.243], [10.239, 3.821, 11.308], [10.303, 4.247, 5.998], [4.221, 5.457, 6.031], [10.035, 3.419, 9.741], [1.018, 0.04, 9.316], [9.269, 1.04, 12.542], [6.284, 4.738, 9.397], [3.804, 10.355, 7.89], [7.536, 0.416, 10.827], [2.442, 7.147, 5.552], [4.506, 8.368, 6.251], [0.769, 9.697, 7.888], [0.193, 8.203, 5.789], [6.431, 7.846, 13.339], [6.108, 8.994, 12.228], [7.91, 7.113, 7.952], [4.909, 0.551, 8.84], [5.931, 3.854, 10.682], [7.689, 4.542, 8.523], [4.49, 1.99, 9.528], [3.37, 6.848, 8.085], [2.609, 6.752, 12.543], [8.853, 6.919, 10.483], [9.036, 0.034, 11.292], [0.89, 6.506, 23.378], [0.881, 2.504, 21.81], [0.89, 5.029, 21.995], [4.388, 1.252, 23.391], [9.375, 6.385, 19.43], [4.038, 10.085, 15.441], [2.639, 5.356, 23.811], [2.325, 10.035, 18.457], [1.038, 5.975, 17.994], [8.853, 5.903, 16.591], [6.137, 3.916, 22.285], [6.14, 0.104, 23.817], [0.886, 1.249, 23.39], [7.886, 10.283, 21.996], [4.724, 2.786, 18.176], [6.669, 3.982, 15.094], [7.612, 1.201, 17.88], [2.337, 1.108, 19.868], [7.636, 10.02, 15.818], [4.216, 1.842, 19.875], [7.888, 6.505, 23.381], [4.384, 7.753, 21.803], [0.888, 10.284, 21.989], [2.821, 6.532, 17.169], [2.636, 2.546, 23.765], [7.883, 2.506, 21.805], [9.584, 3.76, 20.036], [0.606, 7.399, 19.681], [6.14, 7.795, 23.758], [7.887, 1.254, 23.389], [4.389, 10.28, 22.002], [2.638, 3.914, 22.289], [4.307, 10.406, 18.94], [9.947, 2.58, 14.448], [3.213, 6.276, 19.362], [9.399, 1.247, 19.83], [6.137, 9.167, 22.286], [9.637, 9.17, 22.275], [6.272, 10.288, 18.63], [0.584, 2.271, 19.56], [7.613, 8.997, 17.728], [4.388, 6.5, 23.386], [2.631, 7.798, 23.756], [9.63, 2.55, 23.767], [7.883, 7.755, 21.796], [9.708, 4.933, 18.034], [1.255, 0.856, 13.761], [9.639, 5.36, 23.809], [4.387, 5.029, 21.996], [7.292, 1.22, 14.925], [9.638, 7.801, 23.746], [4.598, 4.737, 19.139], [4.384, 2.502, 21.806], [2.636, 9.166, 22.281], [2.543, 8.77, 20.161], [4.402, 5.311, 17.163], [2.493, 0.124, 16.478], [6.201, 8.866, 20.114], [4.394, 7.883, 19.657], [9.639, 0.106, 23.807], [6.138, 5.354, 23.809], [5.867, 6.447, 19.203], [8.909, 9.101, 12.005], [7.777, 2.582, 19.592], [2.633, 0.104, 23.81], [3.486, 9.021, 13.74], [7.887, 5.033, 21.994], [0.89, 7.755, 21.792], [6.135, 2.546, 23.76], [9.636, 3.918, 22.29], [6.093, 3.804, 20.219], [3.029, 3.66, 20.079], [9.681, 8.797, 20.187], [7.607, 3.914, 17.925], [2.607, 3.036, 9.783], [7.54, 2.774, 13.376], [6.22, 2.392, 16.495], [6.247, 1.207, 20.053], [0.299, 3.199, 17.712], [9.505, 10.014, 18.408], [7.674, 7.368, 19.85], [4.092, 1.105, 14.386], [5.813, 1.819, 12.197], [0.846, 8.64, 18.153], [3.449, 2.71, 11.576], [3.036, 0.626, 12.448], [3.682, 8.283, 17.677], [0.571, 1.427, 16.036], [6.834, 5.595, 16.479], [0.727, 0.772, 18.127], [6.753, 8.535, 14.772]]}, "structure_after_r2SCAN": {"cell_angstrom": [10.5, 10.5, 29.0], "elements": "O Si O O O Si Si Si Si O O Si O O Si O O Si O O O Si O O O O O Si Si Si O O O O O Si O Si O Si O O O Si Si O O O Si Si O O Si O Si O O O O O O Si O O Si O O O O O O Si Hf O O Hf O Hf O Hf O O Hf O Hf O O O O O Hf Hf Hf O O Hf O O O Hf O Hf O Hf O O O O Hf Hf Hf Hf O Hf O O O Hf O O O O O Hf O Hf O O O O Hf O O O O Hf O O O O O Hf O O O O Mg Tb Tb O O Tb Mg O O O O Tb O Tb Tb O O", "tags": "0001011010000111101011011110001101000101110000011001111010000110010101112222112111222211111122212211222211112211122221122121221111122111212222111111111111111111111", "positions_angstrom": [[9.705, 2.914, 5.265], [5.353, 4.503, 6.676], [2.316, 9.972, 5.79], [8.718, 3.812, 12.042], [0.91, 6.389, 7.605], [9.155, 7.536, 12.015], [6.579, 9.711, 10.784], [0.956, 6.766, 6.006], [1.246, 6.514, 11.51], [6.154, 0.969, 7.871], [7.594, 1.298, 5.703], [10.492, 2.656, 8.415], [0.578, 3.699, 7.32], [0.191, 7.342, 12.455], [4.886, 2.592, 10.995], [1.538, 7.211, 10.08], [2.235, 10.368, 10.367], [9.18, 1.547, 6.041], [5.163, 10.139, 10.152], [6.654, 5.392, 6.296], [9.704, 9.857, 15.726], [3.634, 7.023, 13.346], [1.204, 1.643, 8.793], [3.289, 6.738, 14.911], [7.917, 6.963, 12.918], [5.691, -0.591, 16.422], [6.422, 6.268, 9.962], [7.882, 5.614, 7.302], [3.874, 9.891, 6.326], [2.011, 6.292, 8.791], [0.433, 5.161, 11.33], [7.239, 8.802, 9.651], [5.508, 2.968, 6.159], [5.2, 6.598, 13.036], [10.183, 0.298, 5.692], [0.75, 9.684, 6.255], [4.953, 0.424, 5.623], [7.636, 7.268, 9.526], [9.308, 1.839, 7.64], [0.402, 1.806, 13.058], [10.123, -0.029, 10.071], [0.749, 2.756, 11.766], [0.666, 5.363, 5.183], [6.073, 1.426, 6.305], [3.725, 6.947, 6.488], [9.153, 5.271, 6.457], [5.13, 4.514, 8.297], [2.247, 4.815, 9.336], [10.073, 3.834, 11.263], [10.303, 4.247, 5.998], [4.221, 5.457, 6.031], [9.938, 3.382, 9.71], [1.074, 0.031, 9.291], [9.511, 1.1, 12.477], [6.29, 4.739, 9.405], [3.804, 10.355, 7.89], [7.632, 0.442, 10.948], [2.442, 7.147, 5.552], [4.506, 8.368, 6.251], [0.769, 9.697, 7.888], [0.193, 8.203, 5.789], [6.446, 7.639, 13.148], [6.22, 8.863, 12.093], [7.91, 7.113, 7.952], [4.909, 0.551, 8.84], [5.953, 3.791, 10.672], [7.689, 4.542, 8.523], [4.439, 1.953, 9.517], [3.37, 6.848, 8.085], [2.628, 6.308, 12.325], [8.912, 7.01, 10.494], [9.162, 0.024, 11.332], [1.043, 5.751, 23.044], [1.035, 1.749, 21.476], [1.043, 4.274, 21.66], [4.541, 0.497, 23.056], [9.591, 5.633, 19.115], [4.238, 9.231, 15.206], [2.793, 4.601, 23.476], [2.52, 9.334, 18.161], [1.218, 5.289, 17.603], [9.028, 5.215, 16.264], [6.291, 3.16, 21.95], [6.293, -0.651, 23.482], [1.04, 0.494, 23.055], [8.039, 9.528, 21.661], [4.723, 2.109, 17.829], [6.554, 3.409, 14.86], [7.662, 0.561, 17.391], [2.519, 0.404, 19.571], [7.753, 9.691, 15.589], [4.395, 1.131, 19.56], [8.042, 5.75, 23.046], [4.538, 6.998, 21.468], [1.041, 9.529, 21.654], [2.951, 5.947, 16.82], [2.79, 1.791, 23.43], [8.036, 1.751, 21.47], [9.764, 2.995, 19.746], [0.823, 6.652, 19.348], [6.294, 7.04, 23.424], [8.04, 0.499, 23.054], [4.542, 9.525, 21.667], [2.791, 3.159, 21.954], [4.49, 9.657, 18.734], [10.472, 2.433, 14.446], [3.318, 5.639, 19.007], [9.5, 0.497, 19.389], [6.291, 8.412, 21.952], [9.79, 8.415, 21.94], [6.451, 9.605, 18.316], [0.737, 1.527, 19.255], [7.77, 8.368, 17.331], [4.542, 5.745, 23.051], [2.785, 7.043, 23.421], [9.784, 1.795, 23.432], [8.037, 7.0, 21.461], [9.904, 4.219, 17.683], [1.569, 0.731, 13.353], [9.792, 4.606, 23.474], [4.54, 4.274, 21.661], [7.302, 0.74, 14.527], [9.792, 7.046, 23.411], [4.624, 4.027, 18.805], [4.538, 1.747, 21.471], [2.79, 8.411, 21.946], [2.7, 8.047, 19.84], [4.364, 4.587, 16.806], [2.668, -0.65, 16.174], [6.403, 8.111, 19.772], [4.581, 7.208, 19.321], [9.792, -0.649, 23.472], [6.292, 4.599, 23.474], [6.001, 5.709, 18.744], [8.984, 9.134, 12.108], [7.941, 1.884, 19.207], [2.787, -0.651, 23.475], [3.611, 8.666, 13.253], [8.041, 4.278, 21.658], [1.044, 7.0, 21.457], [6.288, 1.792, 23.425], [9.789, 3.162, 21.955], [6.148, 3.061, 19.848], [3.132, 2.964, 19.786], [9.871, 8.041, 19.835], [7.913, 3.335, 17.748], [2.231, 3.137, 10.182], [7.435, 2.401, 13.098], [5.679, 1.656, 15.854], [6.43, 0.524, 19.7], [0.555, 2.496, 17.447], [9.723, 9.231, 18.014], [7.877, 6.605, 19.536], [4.343, 0.507, 14.431], [5.58, 1.596, 12.048], [1.089, 7.888, 17.798], [3.431, 2.792, 11.626], [3.446, 0.327, 12.268], [3.931, 7.642, 17.364], [0.85, 0.843, 15.766], [6.994, 4.862, 16.42], [0.926, 0.047, 17.826], [6.418, 8.287, 14.626]]}, "notes_on_the_results": {"known_limit": "Where our DFT code holds a lanthanide's 4f shell in the core, it uses pslibrary's PAW files with an added f projector. That projector was set by agreement with VASP, so a repeat in VASP isn't wholly independent. "}, "run_times": ["melt and quench of 2 cells with the learned potential PET-MAD, 64 runs (163 atoms): 2,876 to 5,284 s each on 4 vCPUs (AMD EPYC, Intel Xeon).", "r²SCAN relaxation in our DFT code, 128 runs (163 atoms): 132 to 1,214 s each on 16 vCPUs (AMD EPYC, Intel Xeon).", "HSE06 single point in our DFT code, 4 runs (163 atoms): 536 to 1,090 s each on 16 vCPUs (AMD EPYC, Intel Xeon)."]}